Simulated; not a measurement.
{"material": "amorphous SiO₂/largely crystalline HfO₂ with an oxide layer of 50% Mg and 50% Th", "family": "dipole layers between amorphous silica and largely crystalline hafnia", "design": {"dopant": "Th", "codopant": "Mg", "share": 50}, "added_cations_1e14_per_cm2": {"Mg": 3.63, "Th": 3.63}, "method": "Learned potentials made this structure. NEP89 quenched the two films, and PET-MAD relaxed them, and then, with every mass set to 25 u, melted the middle of the stack at 5000 K, held it at 3200 K for 4.5 ps, cooled it to 1400 K in 9 ps and then to 100 K, and relaxed it. r²SCAN at 500 eV (PAW, Γ point, dipole correction) then relaxed it for up to 12 steps, towards 0.12 eV/Å. Atoms tagged 0 stayed where the potentials put them, and those tagged 2 moved as one body. The undoped stacks' and crystalline oxides' values were calculated beforehand in the DFT code, with the same PAW files. A threshold shift is the vacuum step of a blank, which is the same stack with a layer of HfO₂, less this stack's.", "check_against_measurements": "This method missed its check: for six elements, differences between mean shifts were 0.32 V off, where 0.25 was allowed and predicting no change gives 0.44. That supports a large change's direction, and not its size. The other quantities are unchecked. No measured shift was compared for Th.", "limits": "There is no silicon channel, gate metal or fixed charge, and the layer was put at the interface by hand. The potentials have no explicit long-range electrostatics. PET-MAD's energies favour large dipoles more than r²SCAN's do, so it probably exaggerates differences between layers. The slab's free faces can set its gap. The melt's height is fixed by an assumed volume for each oxide, which the added thickness mostly repeats.", "note": "This is one small glass. Its step scatters from glass to glass by 0.6 to 1.2 V, depending on the layer, so only the mean of many is a prediction. A state's shares are as the DFT code divides it among the atoms, and another division would give other shares.", "zero_of_the_shifts": "The blank only adds HfO₂ to HfO₂, which should shift nothing, yet its vacuum step lies 0.26 ± 0.05 V from that of the stack with no layer, for an unknown cause. So the zero of these shifts is unsure by about that much, and those from the blank were mostly more negative than the measured ones.", "threshold_shift_of_all_cells_V": {"mean": -0.279, "standard_error": 0.066, "cells": 128, "mean_from_the_stack_with_no_layer": -0.014}, "r2SCAN": {"vacuum_step_hafnia_less_silica_eV": -0.448, "slab_gap_eV": 4.144, "highest_filled_state_shares": {"Si": 0.02, "O": 0.95, "Hf": 0.02, "Mg": 0.01, "Th": 0.01}, "lowest_empty_state_shares": {"Si": 0.15, "O": 0.64, "Hf": 0.0, "Mg": 0.18, "Th": 0.03}, "threshold_shift_V": -1.153, "largest_force_left_eV_per_angstrom": 0.064, "dopants": {"Mg": {"effective_coordination_number": 4.28, "oxygen_bond_angstrom": 2.029, "share_of_its_oxygens_on_Si": 0.62, "share_of_its_oxygens_on_Hf": 0.44}, "Th": {"effective_coordination_number": 4.8, "oxygen_bond_angstrom": 2.289, "share_of_its_oxygens_on_Si": 0.47, "share_of_its_oxygens_on_Hf": 0.42}}, "Si_O_Si_bridges": 41, "oxygens_on_one_Si": 14, "O_O_bonds": 0}, "structure_from_the_learned_potentials": {"cell_angstrom": [10.5, 10.5, 29.0], "elements": "Si Si Si Si O Si O O O O O O O O Si O Si O O O O Si Si O Si O Si Si O Si O Si O O Si O O Si Si O Si O O O Si O Si O O O O O O O O Si O O O Si O O O O O O Si O O O Si O O O O Hf Hf Hf O O Hf O Hf O Hf O O Hf O O Hf Hf O O Hf Hf O O Hf Hf O O O O Hf O O Hf O Hf O O Hf O O O O O O O Hf O O O O Hf Hf O O O O O Hf Hf O O O O O O O O Hf Hf O Mg Mg O O O O Mg Th O Mg O Th Th O O O Th O O", "tags": "10110101010010101001100110010000001010010001110011011111001011010101111012222222211112211112212111111122111221212121221211121121221112221212222211111111111111111111", "positions_angstrom": [[8.103, 8.956, 13.304], [0.029, 0.477, 6.286], [2.166, 1.936, 12.541], [1.218, 1.022, 9.884], [0.359, 4.674, 5.647], [8.979, 2.383, 11.073], [9.82, 3.483, 7.669], [8.465, 10.182, 14.301], [0.684, 6.24, 7.857], [6.995, 9.347, 12.17], [0.181, 1.954, 5.635], [3.672, 9.9, 7.939], [10.369, 7.29, 10.27], [10.15, 7.222, 5.658], [4.8, 3.8, 9.666], [7.643, 7.976, 5.736], [10.382, 6.008, 9.251], [6.54, 6.491, 7.534], [8.519, 3.264, 5.366], [5.492, 10.314, 9.967], [1.604, 8.077, 12.227], [5.299, 6.483, 8.546], [2.772, 0.63, 7.337], [3.72, 2.076, 12.945], [7.898, 7.368, 15.644], [7.267, 3.893, 7.589], [9.726, 9.904, 8.807], [4.116, 5.194, 12.268], [4.418, 3.445, 8.038], [9.18, 8.419, 6.163], [9.658, 9.838, 5.487], [4.358, 3.107, 6.467], [4.987, 6.878, 5.455], [2.139, 1.494, 8.565], [0.308, 4.418, 11.754], [1.559, 10.446, 6.495], [4.379, 2.79, 19.749], [0.732, 6.16, 6.227], [6.57, 6.749, 5.946], [5.393, 7.999, 9.191], [3.713, 6.039, 6.118], [9.44, 8.628, 7.782], [3.912, 6.239, 7.722], [5.544, 2.495, 10.214], [4.372, 9.344, 9.294], [3.995, 6.799, 11.75], [8.556, 4.02, 8.543], [9.779, 0.637, 7.731], [3.792, 9.364, 12.726], [0.181, 5.874, 12.477], [2.232, 6.563, 5.725], [10.364, 1.787, 10.414], [5.607, 5.261, 9.536], [7.307, 5.885, 16.029], [8.239, 2.954, 9.693], [0.123, 7.403, 11.902], [7.074, 5.351, 5.296], [8.817, 5.601, 8.866], [7.781, 1.478, 11.61], [9.993, 3.36, 6.058], [0.5, 4.782, 10.15], [2.252, 1.113, 11.102], [3.708, 4.437, 5.77], [0.629, 10.0, 9.606], [3.584, 1.677, 6.378], [1.37, 3.338, 12.279], [7.146, 3.866, 5.964], [3.788, 4.29, 10.883], [3.191, 8.815, 10.239], [8.314, 10.105, 9.569], [3.21, 8.206, 11.753], [5.812, 2.971, 5.734], [7.571, 2.73, 19.018], [0.742, 6.66, 23.652], [7.745, 6.66, 23.645], [4.244, 0.041, 22.174], [5.994, 2.706, 23.275], [7.744, 0.043, 22.176], [5.994, 4.176, 21.882], [9.496, 6.705, 21.689], [9.493, 2.705, 23.281], [7.804, 0.362, 20.099], [2.606, 5.299, 15.228], [0.745, 5.701, 19.991], [0.707, 9.908, 18.276], [5.995, 6.704, 21.689], [9.495, 4.177, 21.89], [0.764, 4.34, 18.236], [9.686, 3.116, 17.807], [4.2, 5.522, 20.067], [6.048, 6.455, 19.57], [7.745, 5.291, 22.171], [7.74, 3.853, 23.702], [4.605, 7.642, 18.78], [0.744, 5.293, 22.177], [4.512, 3.76, 17.886], [4.327, 4.628, 15.994], [7.404, 3.171, 15.938], [7.974, 4.242, 17.49], [2.52, 1.884, 19.613], [2.535, 3.398, 18.063], [0.853, 9.177, 16.369], [2.491, 1.457, 21.692], [2.493, 9.429, 21.891], [9.389, 1.768, 19.488], [0.635, 0.35, 20.066], [9.368, 0.375, 17.964], [0.742, 0.043, 22.177], [5.996, 1.453, 21.692], [2.715, 6.862, 19.544], [2.49, 6.708, 21.694], [9.367, 3.672, 11.958], [4.244, 5.292, 22.173], [3.728, 9.804, 15.696], [4.246, 6.658, 23.647], [2.304, 0.685, 17.994], [9.493, 9.428, 21.886], [4.245, 3.851, 23.7], [4.248, 0.254, 19.965], [5.995, 9.426, 21.885], [6.022, 1.437, 19.481], [9.562, 5.683, 17.866], [10.136, 8.141, 18.426], [0.743, 1.411, 23.652], [2.045, 6.121, 17.852], [9.313, 6.724, 19.627], [2.494, 2.705, 23.277], [0.713, 2.887, 19.771], [7.742, 9.102, 23.702], [0.741, 9.103, 23.703], [5.331, 2.059, 17.485], [2.085, 7.202, 15.267], [0.492, 7.104, 16.647], [2.493, 7.956, 23.279], [4.245, 9.1, 23.701], [0.744, 3.853, 23.705], [7.852, 5.366, 20.066], [7.744, 1.41, 23.651], [0.898, 4.841, 16.092], [4.243, 1.409, 23.646], [2.494, 4.178, 21.888], [9.493, 1.456, 21.695], [5.994, 7.954, 23.275], [9.493, 7.954, 23.275], [1.426, 0.998, 13.618], [7.969, 9.4, 18.48], [6.977, 1.281, 9.683], [6.335, 10.433, 18.022], [9.51, 7.184, 15.453], [7.404, 7.732, 14.124], [5.455, 4.841, 13.063], [6.98, 8.932, 10.315], [5.45, 0.859, 12.403], [7.578, 7.8, 19.458], [6.128, 4.664, 14.901], [5.971, 0.949, 14.433], [7.406, 0.778, 15.985], [4.147, 9.689, 17.836], [9.492, 8.355, 12.544], [2.23, 8.693, 18.969], [6.126, 4.957, 18.206], [2.031, 9.538, 14.483], [2.867, 5.104, 13.318], [7.577, 8.646, 16.605]]}, "structure_after_r2SCAN": {"cell_angstrom": [10.5, 10.5, 29.0], "elements": "Si Si Si Si O Si O O O O O O O O Si O Si O O O O Si Si O Si O Si Si O Si O Si O O Si O O Si Si O Si O O O Si O Si O O O O O O O O Si O O O Si O O O O O O Si O O O Si O O O O Hf Hf Hf O O Hf O Hf O Hf O O Hf O O Hf Hf O O Hf Hf O O Hf Hf O O O O Hf O O Hf O Hf O O Hf O O O O O O O Hf O O O O Hf Hf O O O O O Hf Hf O O O O O O O O Hf Hf O Mg Mg O O O O Mg Th O Mg O Th Th O O O Th O O", "tags": "10110101010010101001100110010000001010010001110011011111001011010101111012222222211112211112212111111122111221212121221211121121221112221212222211111111111111111111", "positions_angstrom": [[8.174, 8.974, 13.223], [0.029, 0.477, 6.286], [2.195, 1.933, 12.534], [1.228, 1.012, 9.887], [0.359, 4.674, 5.647], [9.014, 2.393, 11.077], [9.82, 3.483, 7.669], [8.575, 10.198, 14.192], [0.684, 6.24, 7.857], [7.043, 9.361, 12.115], [0.181, 1.954, 5.635], [3.672, 9.9, 7.939], [10.411, 7.284, 10.236], [10.15, 7.222, 5.658], [4.835, 3.786, 9.649], [7.643, 7.976, 5.736], [10.39, 5.99, 9.246], [6.54, 6.491, 7.534], [8.519, 3.264, 5.366], [5.515, 10.312, 9.93], [1.661, 8.065, 12.169], [5.299, 6.483, 8.546], [2.772, 0.63, 7.337], [3.747, 2.064, 12.93], [8.052, 7.366, 15.52], [7.267, 3.893, 7.589], [9.726, 9.904, 8.807], [4.189, 5.167, 12.206], [4.418, 3.445, 8.038], [9.18, 8.419, 6.163], [9.658, 9.838, 5.487], [4.358, 3.107, 6.467], [4.987, 6.878, 5.455], [2.139, 1.494, 8.565], [0.351, 4.413, 11.739], [1.559, 10.446, 6.495], [4.546, 2.824, 19.629], [0.732, 6.16, 6.227], [6.57, 6.749, 5.946], [5.405, 8.003, 9.162], [3.713, 6.039, 6.118], [9.44, 8.628, 7.782], [3.912, 6.239, 7.722], [5.595, 2.486, 10.18], [4.391, 9.348, 9.276], [4.031, 6.76, 11.651], [8.556, 4.02, 8.543], [9.779, 0.637, 7.731], [3.885, 9.313, 12.634], [0.241, 5.878, 12.443], [2.232, 6.563, 5.725], [10.381, 1.788, 10.394], [5.628, 5.256, 9.521], [7.496, 5.871, 15.874], [8.265, 2.973, 9.706], [0.178, 7.398, 11.861], [7.074, 5.351, 5.296], [8.817, 5.601, 8.866], [7.823, 1.476, 11.593], [9.993, 3.36, 6.058], [0.505, 4.756, 10.124], [2.262, 1.079, 11.103], [3.708, 4.437, 5.77], [0.636, 9.994, 9.591], [3.584, 1.677, 6.378], [1.426, 3.339, 12.228], [7.146, 3.866, 5.964], [3.805, 4.258, 10.842], [3.2, 8.792, 10.183], [8.314, 10.107, 9.554], [3.258, 8.164, 11.684], [5.812, 2.971, 5.734], [7.764, 2.775, 18.863], [0.936, 6.702, 23.469], [7.94, 6.702, 23.462], [4.439, 0.083, 21.991], [6.189, 2.748, 23.092], [7.939, 0.085, 21.993], [6.189, 4.218, 21.699], [9.691, 6.747, 21.506], [9.688, 2.747, 23.098], [7.99, 0.402, 19.92], [2.75, 5.328, 15.191], [0.953, 5.743, 19.8], [0.895, 9.937, 18.105], [6.19, 6.746, 21.506], [9.69, 4.219, 21.707], [0.939, 4.347, 18.063], [9.852, 3.147, 17.638], [4.389, 5.532, 19.859], [6.243, 6.508, 19.398], [7.94, 5.333, 21.988], [7.935, 3.895, 23.519], [4.788, 7.659, 18.595], [0.939, 5.335, 21.994], [4.681, 3.85, 17.802], [4.507, 4.673, 15.896], [7.595, 3.229, 15.771], [8.156, 4.307, 17.322], [2.697, 1.904, 19.432], [2.707, 3.406, 17.897], [0.979, 9.191, 16.213], [2.686, 1.499, 21.509], [2.688, 9.471, 21.708], [9.571, 1.801, 19.312], [0.831, 0.383, 19.886], [9.558, 0.41, 17.786], [0.937, 0.085, 21.994], [6.191, 1.495, 21.508], [2.889, 6.87, 19.351], [2.685, 6.75, 21.51], [9.412, 3.67, 11.97], [4.439, 5.334, 21.99], [3.925, 9.753, 15.559], [4.441, 6.7, 23.464], [2.499, 0.695, 17.811], [9.688, 9.47, 21.702], [4.44, 3.893, 23.517], [4.445, 0.282, 19.776], [6.19, 9.468, 21.702], [6.21, 1.504, 19.314], [9.747, 5.735, 17.692], [10.327, 8.18, 18.294], [0.938, 1.453, 23.469], [2.251, 6.119, 17.635], [9.496, 6.763, 19.463], [2.689, 2.747, 23.094], [0.888, 2.916, 19.606], [7.937, 9.144, 23.519], [0.936, 9.145, 23.52], [5.525, 2.175, 17.372], [2.193, 7.222, 15.115], [0.609, 7.131, 16.498], [2.688, 7.998, 23.096], [4.44, 9.142, 23.518], [0.939, 3.895, 23.522], [8.048, 5.402, 19.883], [7.939, 1.452, 23.468], [1.022, 4.825, 15.941], [4.438, 1.451, 23.463], [2.689, 4.22, 21.705], [9.688, 1.498, 21.512], [6.189, 7.996, 23.092], [9.688, 7.996, 23.092], [1.433, 1.018, 13.61], [8.141, 9.432, 18.318], [7.029, 1.269, 9.672], [6.535, 10.514, 17.83], [9.661, 7.204, 15.264], [7.481, 7.747, 14.034], [5.574, 4.851, 12.927], [6.99, 8.915, 10.28], [5.506, 0.863, 12.387], [7.773, 7.85, 19.339], [6.258, 4.666, 14.773], [6.113, 1.077, 14.371], [7.616, 0.912, 15.866], [4.352, 9.711, 17.686], [9.545, 8.366, 12.454], [2.42, 8.7, 18.776], [6.327, 5.016, 18.046], [2.191, 9.539, 14.375], [2.977, 5.077, 13.282], [7.752, 8.587, 16.53]]}, "run_times": ["melt and quench of 2 cells with the learned potential PET-MAD, 64 runs (164 atoms): 2,047 to 6,307 s each on 4 vCPUs (AMD EPYC, Intel Xeon).", "r²SCAN relaxation, 128 runs (164 atoms): 174 to 1,179 s each on 16 vCPUs (AMD EPYC, Intel Xeon).", "HSE06 single point, 4 runs (164 atoms): 700 to 747 s each on 16 vCPUs (AMD EPYC)."]}